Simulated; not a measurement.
{"formula": "BaMoO4", "space_group": "Pnma", "property": "orbital make-up of the electronic states", "method": {"name": "r²SCAN, with Löwdin's projections of the states", "program": "our DFT code", "known_error": "In our tests on 61 crystals, our DFT code and VASP agreed within 0.05 eV on a centre and 1 point on a share nine times in ten, but another choice of orbitals often changes a share by 10 to 60% of itself, and typically moves a centre by 0.1 eV, or by 0.3 for an early metal's d and 0.7 for a metal's p."}, "notes": ["Our DFT code projects the states on free atoms' orbitals, made orthogonal by Löwdin's method, and our own script averages over energy, so counts and shares are approximate.", "A shell's centre is the mean energy of the middle 80% of its filled states, over all its element's atoms, and its marks are the means around their 10% and 90% points. Its count includes its share of the bonds, so a formally empty shell has one too.", "What a shell has below the lowest energy that is counted, as in the 2s bands of N, O and F, is left out, so its count can be short.", "Energies are from the valence-band top, and states are counted down to −12 eV, or −17 for Ba 5p. A shell may have gaps between its marks, so its centre is a mean and needn't be a level. Weight in a distant band can pull a mark far out, and the centre too.", "The shares of the highest filled and the lowest empty state are means over any states that are degenerate with them. Those within 0.3 eV can differ, since a flatter band nearby can outweigh that state.", "The rest of the states lies in shells that aren't named, such as most elements' outer s, or in no orbital, as between the atoms. Most metals' empty p shells aren't projected on, so their neighbours' counts and shares take in part of that weight.", "The empty d shell of Ba is projected on for the shares, and not for the counts.", "The d shell of Ba is wide enough to take in part of the neighbours' states, so its weight in the filled states can be too high.", "These states are calculated without spin–orbit coupling, which would split Ba 5p.", "The remaining notes are on the crystal's structure and ground state.", "In a wide-gap oxide of Ti, V, Nb, Ta, Mo or W, the gap in r²SCAN is typically 0 to 15% below the measured edge of absorption, by our tests."], "caution": "The crystal's structure or ground state is in some doubt; see the notes after the results.", "values": {"filled_shells": {"Ba 5p": {"electrons_per_atom": 6.0, "centre_eV": -9.79, "lower_mark_eV": -9.9, "upper_mark_eV": -9.1}, "Mo 4d": {"electrons_per_atom": 3.5, "centre_eV": -3.19, "lower_mark_eV": -3.6, "upper_mark_eV": -2.9}, "O 2p": {"electrons_per_atom": 4.9, "centre_eV": -1.5, "lower_mark_eV": -3.4, "upper_mark_eV": -0.2}}, "shares_within_0.3_eV_of_the_valence_band_top_percent": {"O 2p": 97, "Ba 5d": 1, "the rest": 2}, "shares_within_0.3_eV_of_the_conduction_band_bottom_percent": {"Mo 4d": 56, "O 2p": 34, "Ba 5d": 4, "the rest": 5}, "shares_of_the_highest_filled_state_percent": {"O 2p": 98, "the rest": 2}, "shares_of_the_lowest_empty_state_percent": {"Mo 4d": 55, "O 2p": 31, "Ba 5d": 5, "the rest": 9}}, "structure": {"cell": {"a": 9.087, "b": 5.952, "c": 7.575}, "sites": [["Ba", "4c", 0.1812, 0.25, 0.1612], ["Mo", "4c", 0.0551, 0.25, 0.6866], ["O", "4c", 0.1896, 0.25, 0.5201], ["O", "4c", 0.3752, 0.25, 0.9008], ["O", "8d", 0.0764, 0.0057, 0.8179]], "relaxed_in": "r²SCAN", "starting_structure": "a guess, made by putting other elements into another crystal's structure, and relaxing or resizing it with learned potentials"}, "ground_state": {"method": "r²SCAN", "program": "our DFT code", "energy_above_hull_meV_per_atom": 41, "magnetic_order": "none"}, "notes_on_the_results": {"notes": ["The highest energy at which Ba 5p holds most of the states is −9.58 eV, and the next band begins 5.65 eV above that.", "The remaining notes are on the crystal's structure and ground state.", "The crystal lies 41 meV per atom above another structure of this formula, a measured one (COD 2300459) in space group I4_1/a."]}, "run_times": {"this_property": ["Our DFT code, r²SCAN single point with density of states, 2 runs (24 atoms, 60 k-points, 480-point k-mesh for the density of states): 54 to 58 s each on 16 vCPUs (AMD EPYC).", "Of these, the runs added for the analysis of the shells (methods run: r²SCAN) used 14 vCPU-minutes.", "Of these, the runs added for the analysis of the band edges (methods run: r²SCAN) used 15 vCPU-minutes.", "A calculation may also rest on runs that weren't added for it."]}}